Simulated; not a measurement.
{"formula": "Cu3PSe2S2", "space_group": "Pmn2_1", "property": "second-order optical susceptibility", "method": {"name": "r²SCAN perturbation theory to third order, for the electrons at low frequency with the ions held", "program": "The DFT code, with our own scripts for the figures over directions", "known_error": "In our tests on CdTe, ZnGeP₂, GaAs and ZnO, whose gaps in r²SCAN are under 1.5 eV, the largest entries were 1.2, 1.2, 1.35 and 3.2 times those measured with infrared light (ZnO's by Zu et al., arXiv:2304.14532), and a smaller entry was far rougher."}, "notes": ["The response has local fields but no excitons, and keeps r²SCAN's own gap, which is about 0.8 eV on its k-mesh, though a mesh can miss the band edges.", "d is half of χ⁽²⁾, in Voigt's notation with x, y and z along a, b and c. Symmetry, and Kleinman's at low frequency, gives the entries that aren't listed, and all change sign in the inverted crystal.", "A powder's d is Kurtz and Perry's root mean square over orientations, which ignores phase matching. The largest d is a size, without its sign.", "Copper's filled 3d levels lie too high in r²SCAN, which often makes the gap far too narrow, so the electrons' response may be several times too large.", "The remaining notes are on the crystal's structure and ground state.", "r²SCAN puts Cu's and Ag's filled d levels too high, so such a compound's gap is typically 0.6 to 1.1 eV too narrow, and can close."], "values": {"powder_d_pm_per_V": 46.6, "largest_d_with_pump_and_harmonic_polarised_alike_pm_per_V": 112, "light_polarised_for_that_d": "along c", "d_pm_per_V": {"d33": -112, "d32": 31.0, "d31": 11.5}, "refractive_indices_for_light_polarised": {"along a": 3.109, "along b": 3.219, "along c": 3.245}, "miller_ratio_pm_per_V": 0.06}, "structure": {"cell": {"a": 7.371, "b": 6.509, "c": 6.238}, "sites": [["Cu", "2a", 0, 0.1721, 0], ["Cu", "4b", 0.2476, 0.3406, 0.4621], ["P", "2a", 0, 0.8188, 0.492], ["Se", "2a", 0, 0.1435, 0.6127], ["Se", "2a", 0, 0.8241, 0.1311], ["S", "4b", 0.2348, 0.6623, 0.6016]], "relaxed_in": "r²SCAN", "starting_structure": "a calculated one from the Materials Project"}, "ground_state": {"method": "r²SCAN", "program": "dft", "energy_above_hull_meV_per_atom": 19, "magnetic_order": "none"}, "notes_on_the_results": {"notes": ["Miller's ratio is the powder's d over the cube of the mean linear susceptibility. The run bounds its own numerical error at 0.42 pm/V in an entry of d."]}, "run_times": {"this_property": ["r²SCAN DFPT Raman tensors and χ⁽²⁾ with their ground state (16 atoms, 48 k-points, 900-point k-mesh for the density and further k-points of its own for the field's response): 24 min on 16 vCPUs (AMD EPYC)."]}}